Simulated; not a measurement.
{"material": "amorphous Si₉₃O₇ at 2.329 g/cm³", "family": "covalent amorphous films", "design": {"base": "Si", "second": "O", "second_percent": 7, "third": null, "third_percent": 0, "fourth": null, "fourth_percent": 0, "packing": 99}, "nominal_atomic_percent": {"O": 7.0, "Si": 93.0}, "method": "One cell of this glass, which learned potentials quenched from the melt and DFT then relaxed. One cell's values scatter about the glass's. Springs hindered gas molecules from forming while it was hot, and where there is Si they also hinder any O from bonding to C or H. The density is an input. So fast a quench leaves far more dangling bonds than a real film has, and the composition may really crystallise or unmix. VASP then calculated the cells in r²SCAN+rVV10 at one k-point, without spin. A cell counts as relaxed if no force is over 0.15 eV/Å. A learned potential proposes how the ions follow a strain or a field, and directions in which it slides are pinned. That can leave one cell's modulus a fifth too high. The moduli are Voigt's averages, an upper bound. Neighbours are counted within 0.4 Å of the sum of their covalent radii but not across four-membered rings, and their means are over the atoms other than hydrogen. The mean bond length averages each kind of bond's median, and leaves out bonds to hydrogen. The formation energy is from the elements' crystals and molecules, whose runs had their own cutoff and k-meshes, with no correction. The electrons' responses are plain r²SCAN's. The spectrum is of independent electrons on a finer mesh, with the empty bands raised by HSE06's shift. The index is at 633 nm, from ε∞ in a finite field, with that spectrum's dispersion. A defect's absorption can pull a cell's index below √ε∞.", "check_against_measurements": {"summary": "Against measurements on deposited films, at their measured densities, this method's mean error, and its root-mean-square error in a change, were: Young's modulus 15% high and 31% (9 cases, and 4 with no value); index 31% high and 76% (10 cases, and 7 with no value); dielectric constant κ 4% low and 23% (13 cases, and 1 with no value). Over amorphous materials of all sorts, they were 1% high and 2% for 50 bond lengths, and 1% high and 13% for 53 coordination numbers. The index did no better than predicting no change. No formation energy or thermal conductivity was compared.", "properties": {"Young's modulus": {"bar": "missed, with an error in a change of 31%, against a bar of 22% and 143% for predicting no change", "least_change_taken_as_resolved": "37%"}, "dielectric constant κ": {"bar": "missed, with an error in a change of 23%, against a bar of 15% and 40% for predicting no change", "least_change_taken_as_resolved": "27%"}, "mean bond length": {"bar": "missed, with an error in a change of 2.7% among films, against a bar of 2% and 22% for predicting no change", "least_change_taken_as_resolved": "4%"}, "mean coordination number": {"bar": "missed, with an error in a change of 13% (15% among films), against a bar of 10% and 69% for predicting no change", "least_change_taken_as_resolved": "17%"}}, "failed": {"refractive index": "an error in a change of 76%, against a bar of 3.5% and 18% for predicting no change"}}, "atoms_in_the_cell": {"O": 7, "Si": 93}, "density_g_per_cm3": 2.329, "youngs_modulus_gpa": 118.965, "mean_coordination": 3.84, "mean_bond_length_angstrom": 2.311, "formation_energy_ev_per_atom": -0.044, "pressure_gpa": -0.619, "static_dielectric_constant": 15.332, "refractive_index": 4.209, "bulk_modulus_gpa": 73.468, "shear_modulus_gpa": 48.355, "electronic_dielectric_constant": 13.924, "hse06_gap_between_levels_at_gamma_ev": 0.717, "failures": [], "structure_from_the_learned_potential": {"cubic_cell_side_angstrom": 12.476, "positions_angstrom": {"O": [[1.57, 1.897, 7.06], [4.671, 1.667, 3.861], [12.249, 0.586, 4.154], [2.167, 1.469, 3.674], [1.226, 4.527, 6.964], [2.994, 3.274, 5.345], [0.425, 3.006, 4.929]], "Si": [[4.832, 11.128, 0.685], [9.365, 7.759, 7.435], [5.481, 7.477, 8.928], [7.483, 4.665, 7.682], [3.488, 4.222, 2.227], [6.011, 1.396, 6.728], [4.216, 4.625, 7.883], [11.112, 2.221, 11.137], [3.943, 3.639, 9.946], [3.585, 10.274, 2.536], [10.63, 5.899, 3.433], [7.832, 10.972, 11.298], [10.003, 10.33, 10.732], [1.935, 6.668, 11.506], [8.099, 7.108, 11.341], [5.495, 0.48, 4.66], [8.774, 11.154, 7.518], [0.25, 3.31, 9.884], [7.535, 0.738, 11.965], [3.835, 8.038, 1.847], [10.808, 5.877, 7.279], [2.275, 3.163, 0.485], [12.149, 7.958, 3.901], [9.076, 2.248, 3.354], [3.486, 6.785, 7.915], [8.522, 2.339, 1.021], [5.301, 0.925, 0.379], [0.612, 1.951, 3.69], [12.104, 11.429, 3.532], [7.242, 6.315, 1.352], [9.177, 5.07, 10.753], [10.912, 9.837, 0.367], [8.742, 9.291, 3.87], [4.903, 9.74, 8.826], [6.96, 10.188, 0.887], [3.897, 7.876, 11.986], [1.287, 9.964, 7.005], [0.195, 2.744, 1.584], [7.727, 0.456, 4.034], [6.28, 3.034, 0.856], [5.774, 4.705, 2.321], [10.131, 1.95, 6.896], [0.58, 6.047, 6.631], [5.799, 3.729, 6.425], [9.093, 7.294, 2.473], [5.963, 7.088, 5.3], [6.848, 11.003, 9.075], [6.467, 9.031, 4.139], [1.492, 10.512, 10.7], [7.132, 6.948, 7.346], [11.557, 4.847, 1.498], [0.614, 11.583, 8.706], [2.434, 6.249, 2.631], [11.962, 9.859, 5.336], [2.012, 4.39, 10.987], [9.964, 1.34, 9.232], [1.298, 11.994, 0.077], [1.659, 6.961, 4.711], [8.933, 4.413, 4.355], [10.549, 11.707, 1.736], [0.716, 8.255, 10.341], [3.843, 10.072, 11.023], [9.711, 9.588, 6.014], [7.694, 1.64, 9.836], [11.814, 0.827, 0.42], [1.371, 10.725, 2.093], [8.404, 11.218, 2.541], [3.072, 1.114, 12.06], [3.676, 9.886, 6.578], [8.223, 0.634, 6.372], [3.356, 2.588, 3.883], [10.013, 3.829, 12.469], [4.757, 10.701, 4.586], [1.332, 7.786, 8.127], [3.571, 1.344, 9.764], [6.56, 4.935, 4.483], [9.475, 4.127, 6.58], [5.774, 6.719, 11.143], [9.421, 8.299, 9.726], [10.67, 11.635, 8.946], [0.12, 8.739, 1.655], [5.734, 4.324, 11.297], [9.787, 7.832, 0.306], [11.178, 7.215, 10.802], [7.463, 3.902, 9.843], [10.377, 0.732, 4.789], [11.188, 5.214, 9.508], [3.702, 7.653, 5.8], [6.15, 8.235, 1.963], [5.758, 0.642, 8.909], [1.546, 3.196, 6.107], [0.754, 6.542, 1.03], [1.431, 1.43, 8.643]]}}, "structure_relaxed_by_dft": {"cubic_cell_side_angstrom": 12.476, "positions_angstrom": {"O": [[1.56, 1.907, 7.035], [4.695, 1.689, 3.846], [12.273, 0.576, 4.141], [2.185, 1.467, 3.651], [1.206, 4.527, 6.939], [3.0, 3.281, 5.329], [0.43, 3.005, 4.89]], "Si": [[4.867, 11.124, 0.7], [9.367, 7.771, 7.413], [5.455, 7.423, 8.952], [7.462, 4.69, 7.73], [3.476, 4.238, 2.222], [6.025, 1.406, 6.749], [4.223, 4.654, 7.933], [11.078, 2.226, 11.135], [3.975, 3.646, 10.006], [3.591, 10.271, 2.54], [10.626, 5.9, 3.439], [7.861, 10.963, 11.299], [10.048, 10.328, 10.718], [1.956, 6.682, 11.497], [8.1, 7.146, 11.232], [5.515, 0.505, 4.652], [8.78, 11.167, 7.529], [0.25, 3.291, 9.889], [7.547, 0.726, 11.975], [3.844, 8.043, 1.868], [10.796, 5.874, 7.302], [2.286, 3.165, 0.48], [12.13, 7.924, 3.884], [9.1, 2.241, 3.367], [3.442, 6.797, 7.902], [8.534, 2.323, 1.03], [5.302, 0.933, 0.381], [0.623, 1.943, 3.651], [12.109, 11.421, 3.516], [7.215, 6.219, 1.37], [9.171, 5.08, 10.75], [10.879, 9.816, 0.375], [8.744, 9.287, 3.847], [4.891, 9.708, 8.822], [6.974, 10.138, 0.859], [3.911, 7.893, 12.011], [1.28, 9.974, 6.974], [0.199, 2.752, 1.554], [7.742, 0.446, 4.04], [6.281, 3.022, 0.941], [5.749, 4.678, 2.401], [10.146, 1.96, 6.881], [0.572, 6.052, 6.614], [5.783, 3.737, 6.466], [9.049, 7.266, 2.466], [5.956, 7.1, 5.304], [6.857, 10.963, 9.082], [6.468, 9.03, 4.125], [1.5, 10.537, 10.687], [7.116, 6.975, 7.359], [11.56, 4.846, 1.502], [0.625, 11.59, 8.674], [2.416, 6.253, 2.618], [11.946, 9.84, 5.31], [2.008, 4.396, 10.979], [9.952, 1.333, 9.206], [1.304, 12.004, 0.068], [1.674, 6.964, 4.714], [8.909, 4.42, 4.379], [10.545, 11.686, 1.734], [0.725, 8.28, 10.357], [3.846, 10.076, 11.033], [9.692, 9.605, 5.995], [7.695, 1.641, 9.848], [11.808, 0.823, 0.41], [1.381, 10.737, 2.078], [8.396, 11.21, 2.52], [3.088, 1.123, 12.048], [3.665, 9.9, 6.56], [8.218, 0.653, 6.389], [3.366, 2.597, 3.864], [9.985, 3.852, 0.003], [4.774, 10.717, 4.586], [1.312, 7.804, 8.133], [3.577, 1.355, 9.752], [6.532, 4.932, 4.531], [9.445, 4.129, 6.606], [5.797, 6.72, 11.187], [9.44, 8.317, 9.688], [10.694, 11.637, 8.941], [0.116, 8.739, 1.638], [5.763, 4.33, 11.379], [9.721, 7.821, 0.289], [11.184, 7.242, 10.81], [7.452, 3.901, 9.883], [10.395, 0.719, 4.827], [11.197, 5.216, 9.53], [3.7, 7.664, 5.797], [6.163, 8.183, 1.95], [5.763, 0.622, 8.915], [1.542, 3.2, 6.073], [0.748, 6.55, 1.01], [1.437, 1.431, 8.614]]}}, "run_times": ["melt and quenches on learned NEPs in LAMMPS, and an anneal on PET-MAD-S 1.6, 6 runs (100 atoms): 3,128 to 3,494 s each on 4 vCPUs (AMD EPYC).", "r²SCAN+rVV10 relaxation in VASP, 6 runs (100 atoms): 666 to 2,629 s each on 16 vCPUs (AMD EPYC, Intel Xeon).", "r²SCAN response to a field in VASP, with no result: 218 s on 16 vCPUs (AMD EPYC).", "r²SCAN+rVV10 elastic constants in VASP, 6 runs (100 atoms): 1,421 to 2,400 s each on 16 vCPUs (AMD EPYC).", "HSE06 levels in VASP, 4 runs (100 atoms): 169 to 378 s each on 16 vCPUs (AMD EPYC, Intel Xeon).", "r²SCAN optical spectrum in VASP, 4 runs (100 atoms): 782 to 1,164 s each on 16 vCPUs (AMD EPYC, Intel Xeon).", "r²SCAN response to a field in VASP, 3 runs (100 atoms): 2,292 to 3,058 s each on 16 vCPUs (AMD EPYC).", "r²SCAN+rVV10 force constants in VASP, 3 runs (100 atoms): 1,026 to 1,409 s each on 16 vCPUs (AMD EPYC)."]}